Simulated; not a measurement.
{"kind": "a ferroelectric domain wall's energy and its barrier to moving", "material": "BeO", "phase": "wurtzite (P6₃mc), whose non-polar parent has flat hexagonal layers. That phase is assumed, and needn't be the stable one, nor switch in practice", "condition": "a bulk crystal strained across its polar axis, by −4% in both directions, with c relaxed, as in a film", "wall": "180° wall on (10-10), the zigzag inversion boundary IDB*", "method": "Plane-wave PAW DFT at 0 K, with no applied field and no zero-point energy, in our DFT code, whose builds are named with the runs below. The main method is r²SCAN+rVV10, on whose forces the structures were relaxed. The periodic cell has 36 sites and two walls, and is 20 Å long. Its first two vectors are the single domain's, and its third was free, under that domain's own stress, so that the energies are enthalpies. The two domains were joined at a plane and relaxed, from 3 starts. The learned potential PET-MAD then relaxed 15 shaken or shifted copies of one wall, and found no other low form that passed our tests. The step is a climbing elastic band of 7 images, on which one wall moves by 2.23 Å to its next like place, everywhere at once. PET-MAD relaxed 4 starting paths, and DFT 2 of them, with steps that the potential proposed. All that was done again in r²SCAN and PBEsol, each from its own relaxed crystal. The values in LDA and HSE06 are single points on the main method's structures, stretched to each one's own lattice, which tend to agree better than separate relaxations would. VASP 6.6.1 repeated the main method's points, with its own PAW potentials at 600 eV, and a roughly converged run put another spin state of one structure 10.0 eV higher. Our DFT code's energies are on a 4×7×1 k-mesh through Γ, where the relaxations had it shifted, at a cutoff of 540 eV (510 in HSE06). Its search for lower electronic states was on for each of those points, which were closed shells, without spin. A real wall moves far more easily, by small nuclei and with the help of heat.", "numerical_checks": "In a few early wurtzites and PbTiO₃, VASP's wall energies and barriers on the same structures lay within 3% of these. In 19 walls a search three times as wide changed no energy by over 0.1%, and lowered no barrier by over 3.4 mJ/m² (7%). In short cells of 17 wurtzites and PbTiO₃ the RPA's wall energies lay 3 to 14% over r²SCAN's, and its barriers within 9%. In AgI, CuI and CuBr its energies were 25 to 290% higher, and its barriers up to 41%. In nine fluorites its energies lay within 3%, but for the Pbca wall's, which were about 10 mJ/m² (35 to 71%) lower, and its barriers were up to 54% higher. In longer cells GaN's values moved by under 1%, and the energy and barrier of PbTiO₃'s 90° wall by 1.5 and 11%.", "series": ["The 180° wall on (10-10), the zigzag inversion boundary IDB*, in bulk BeO that is strained across its polar axis, changing the biaxial strain"], "lab_check": "No measured barrier or binding energy was found, nor any directly measured wall energy, so those are unchecked. The main method met five of six marks on walls' structure and gap, which were set beforehand. At GaN's (10-10) wall one domain's Ga layers lie 7.5 pm along c from the other's N layers, against a measured 8 ± 1 (7% less), and the wall expands by 4.7 pm, against 0 ± 4, which is the miss (1.7% of the planes' spacing; Labat et al., doi:10.1021/acsnano.5b03857). That plane is lower than (11-20), as is seen. The gap there is unchanged within 0.4%, where luminescence suggests a fall of 0.55% (arXiv:1607.04036). That met its mark only barely, so small changes of a gap shouldn't be trusted. In GaN with 31% Sc, the steps between facing columns are 2% larger for the metals, and 15% smaller for N, than those imaged in a film that its authors modelled at that share (arXiv:2312.08645).", "wall_energy_mJ_per_m2": {"r²SCAN+rVV10": 270.9, "r²SCAN": 252.7, "PBEsol": 266.1, "LDA": 299.5, "HSE06": 245.6, "r²SCAN+rVV10 in VASP": 279.7}, "barrier_to_one_step_mJ_per_m2": {"r²SCAN+rVV10": 677.4, "r²SCAN": 664.4, "PBEsol": 656.5, "LDA": 719.2, "HSE06": 671.4, "r²SCAN+rVV10 in VASP": 692.7}, "agreement": "The methods agree on the sign of the wall's energy, and span 18% of the largest value. The methods agree on the sign of the barrier, and span 9% of the largest value.", "frame": "The wall lies in the xy plane, with the domain A above it and B below, and a step moves it upwards, so that B grows. From the non-polar parent, A's cations are shifted against its anions towards +x, and B's towards −x, and at a 90° wall both towards +z as well. A row is a line of atoms along x.", "in_r²SCAN+rVV10": {"single_domain": {"lattice_Å": {"a": 2.58, "c": 4.422}, "tensile_stress_GPa": {"a": -26.8, "c": 0.0}, "change_of_polarisation_as_the_wall_passes_by_Berry_phases_µC_per_cm2": 275.4}, "expansion_across_the_wall_pm": 1, "offset_of_A's_cation_lattice_from_B's_along_x_and_y_pm": [74, 0], "rows_across_the_wall": {"columns": "element, height above the wall (Å), shift along x (Å) from the middle of its three anions in the basal plane and the two along c", "rows": ["Be -3.7 -0.567", "Be -3.0 -0.573", "Be -1.5 -0.576", "Be -0.7 -0.483", "Be 0.7 0.483", "Be 1.5 0.576", "Be 3.0 0.573", "Be 3.7 0.566", "Be 5.2 0.568"]}, "bonds_and_charges": {"about": "An ion's neighbours are the counter-ions within 1.27 times the mean of its three shortest bonds.", "in_a_domain": {"Be": {"ions_by_number_of_neighbours": {"4": 2}, "shortest_mean_longest_bond_Å": [1.594, 1.606, 1.643], "least_and_most_Bader_charge": [1.75, 1.75]}, "O": {"least_and_most_Bader_charge": [-1.75, -1.75]}}, "within_2.9_Å_of_the_wall": {"Be": {"ions_by_number_of_neighbours": {"4": 4}, "shortest_mean_longest_bond_Å": [1.576, 1.596, 1.653], "least_and_most_Bader_charge": [1.75, 1.75]}, "O": {"least_and_most_Bader_charge": [-1.76, -1.75]}}, "the_same_at_the_top_of_the_step": {"Be": {"ions_by_number_of_neighbours": {"3": 1, "4": 4}, "shortest_mean_longest_bond_Å": [1.526, 1.587, 1.707], "least_and_most_Bader_charge": [1.75, 1.76]}, "O": {"least_and_most_Bader_charge": [-1.76, -1.74]}}}, "step": {"wall's_area_in_the_cell_Å2": 11.4, "images'_energies_meV": [0, 241, 482, 442, 424, 482, 366, 89, 0], "share_of_the_step's_dipole_by_formal_charges": [0.0, 0.14, 0.33, 0.43, 0.55, 0.67, 0.8, 0.93, 1.0], "furthest_move": "Be, by 0.71 Å", "order": "The cell's 2 moving rows go one after another.", "field_that_would_tilt_every_image_below_the_start_to_first_order_MV_per_cm": 41.0}}, "in_r²SCAN": {"lattice_Å": {"a": 2.583, "c": 4.428}, "tensile_stress_GPa": {"a": -26.6, "c": 0.0}, "change_of_polarisation_as_the_wall_passes_by_Berry_phases_µC_per_cm2": 274.1}, "in_PBEsol": {"lattice_Å": {"a": 2.584, "c": 4.433}, "tensile_stress_GPa": {"a": -25.2, "c": 0.0}, "change_of_polarisation_as_the_wall_passes_by_Berry_phases_µC_per_cm2": 275.1}, "band_edges": {"about": "On the k-mesh, with the potentials lined up in the middles of the domains.", "r²SCAN+rVV10": {"gap_of_a_single_domain_eV": 9.019, "gap_of_the_cell_with_walls_eV": 9.053, "shifts_of_its_valence_and_conduction_edges_eV": [-0.03, 0.0]}, "HSE06": {"gap_of_a_single_domain_eV": 10.141, "gap_of_the_cell_with_walls_eV": 10.181, "shifts_of_its_valence_and_conduction_edges_eV": [-0.04, 0.0]}}, "structure_in_r²SCAN+rVV10": {"about": "The atoms within 5.5 Å of the plane where the domains were joined, in Å.", "cell": [[4.422, 0.0, 0.0], [0.0, 2.58, 0.0], [0.0, 1.29, 20.129]], "atoms": ["Be 1.833 1.290 -5.215", "O 0.189 1.290 -5.217", "Be -0.378 1.290 -3.724", "O 2.400 1.290 -3.722", "Be 1.830 0.000 -2.984", "O 0.189 0.000 -2.984", "Be -0.382 0.000 -1.483", "O 2.412 0.000 -1.487", "Be 1.841 1.290 -0.783", "O 0.189 1.290 -0.780", "Be 0.348 1.290 0.791", "O 2.001 1.290 0.788", "Be 2.572 2.580 1.491", "O -0.223 2.580 1.495", "Be 0.360 2.580 2.992", "O 2.000 2.580 2.992", "Be 2.567 1.290 3.733", "O -0.210 1.290 3.731", "Be 0.358 1.290 5.222", "O 2.001 1.290 5.225"]}, "run_times": ["r²SCAN+rVV10 relaxation of the unit cell in our DFT code, with starts or steps proposed by the learned potential PET-MAD, and its Berry phases, 2 runs (4 atoms): 26 to 36 s each on 8 vCPUs (AMD EPYC).", "r²SCAN+rVV10 relaxations and elastic bands of a clean wall in our DFT code, with starts or steps proposed by the learned potential PET-MAD (36 atoms): 255 s on 16 vCPUs (AMD EPYC).", "r²SCAN+rVV10 single points in our DFT code, with a search for lower electronic states (36 atoms): 25 s on 16 vCPUs (AMD EPYC).", "LDA relaxation of the unit cell in our DFT code, with starts or steps proposed by the learned potential PET-MAD, and its Berry phases, 2 runs (4 atoms): 32 to 36 s each on 8 vCPUs (AMD EPYC).", "LDA single points in our DFT code, with a search for lower electronic states (36 atoms): 8 s on 16 vCPUs (AMD EPYC).", "HSE06 relaxation of the unit cell in our DFT code, with starts or steps proposed by the learned potential PET-MAD, 2 runs (4 atoms): 17 to 30 s each on 8 vCPUs (AMD EPYC).", "HSE06 single points in our DFT code, with a search for lower electronic states (36 atoms): 14 s on one H200.", "r²SCAN relaxation of the unit cell in our DFT code, with starts or steps proposed by the learned potential PET-MAD, and its Berry phases, 2 runs (4 atoms): 28 to 38 s each on 8 vCPUs (AMD EPYC).", "r²SCAN relaxations and elastic bands of a clean wall in our DFT code, with starts or steps proposed by the learned potential PET-MAD (36 atoms): 123 s on 16 vCPUs (AMD EPYC).", "r²SCAN single points in our DFT code, with a search for lower electronic states (36 atoms): 10 s on 16 vCPUs (AMD EPYC).", "PBEsol relaxation of the unit cell in our DFT code, with starts or steps proposed by the learned potential PET-MAD, and its Berry phases, 2 runs (4 atoms): 27 to 30 s each on 8 vCPUs (AMD EPYC).", "PBEsol relaxations and elastic bands of a clean wall in our DFT code, with starts or steps proposed by the learned potential PET-MAD (36 atoms): 219 s on 16 vCPUs (AMD EPYC).", "PBEsol single points in our DFT code, with a search for lower electronic states (36 atoms): 9 s on 16 vCPUs (AMD EPYC)."]}